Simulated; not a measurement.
{"molecule": "Ru(CO)(CNMe)", "what": "How carbonyl(methyl isocyanide)ruthenium ionises, takes up an electron and breaks into ions, in the gas", "formula": "C3H3NORu", "ligands": {"CO": "carbonyl", "CNMe": "methyl isocyanide"}, "about": "Each species is calculated as one molecule in vacuum, in its lowest form found. Molecules are chosen to fill series, and some have never been made.", "series": ["The ions of M(CO)(CNMe), in the gas", "The ions of Ru(CO)L (L neutral), in the gas", "The ions of Ru(CO)ₙ(CNMe), in the gas", "Ions by the loss of CO from M(CO)(CNMe), in the gas", "Ions by the loss of CO from Ru(CO)L (L neutral), in the gas", "Ions by the loss of CO from Ru(CO)ₙ(CNMe), in the gas", "Ions by the loss of CNMe from M(CO)(CNMe), in the gas", "Ions by the loss of L from Ru(CO)L (L neutral), in the gas", "Ions by the loss of CNMe from Ru(CO)ₙ(CNMe), in the gas"], "method": {"program": "PySCF 2.15.1, with density fitting. Our own code converges most of its orbitals, by direct minimisation, moves the atoms, and does some of its sums in a faster order.", "structures": "Relaxed in ωB97X-D3(BJ) and def2-TZVP (def2-SVP on C and H past 12 atoms), with core potentials beyond Kr, and with diffuse s and p functions for an anion. Differences of its forces gave the harmonic vibrations. Hirshfeld's charges and spins rest on spherical, spin-restricted Hartree–Fock atoms in their ground configurations, with fractional fillings.", "search": "A neutral's shapes, conformers and spins were searched with the learned potential OrbMol-v2, and then with DFT. Each ion was relaxed in its likely spins, first in def2-SVP, from the neutral's structure, from forms that the potential proposed and, with up to 8 atoms, from stretched and bent ones. It's the lowest form that any start reached, even if its bonds changed. Other isomers weren't searched for, and may lie lower.", "energies": "Differences of single points on those structures, with all electrons and scalar relativity (X2C), in x2c-TZVPPall with diffuse s, p and d functions (on H, x2c-TZVPall with a diffuse s). Each electronic state is the lowest found in ωB97X-D3(BJ), and the other methods start from it. Open shells are unrestricted, and so is a singlet where that was found to lower it. The main method is ωB97M-V, whose VV10 term is added after convergence, and B2GP-PLYP is a double hybrid. Each species has the spin that is lowest in ωB97M-V, unless all three other functionals put another lower. PBE0, and r²SCAN more so, tend to spread a hole or an extra electron too widely, which makes such ions too stable. An anion counts only if it holds its electron, in ωB97M-V and at its own structure, since the energy of one that doesn't depends on the basis.", "CCSD(T)": "On BHandHLYP's determinant of the same state, in x2c-QZVPPall with diffuse s to f functions (on H, x2c-TZVPPall with diffuse s and p). The empty orbitals are cut to the natural ones with fillings over about 10⁻⁴, and MP2 adds the rest. The valence is correlated, with the outer core of groups 1 to 12 and the filled d shell of groups 13 and 14. It isn't extrapolated to a complete basis.", "shared_terms": "Every method's value includes the same spin–orbit shift, from two-component X2C with Boettger's screening, in a split-valence basis, with 30% exact and 70% non-collinear Slater exchange, whose spin part is scaled where a transition metal's spin would otherwise change. In tests that scaling itself lowered a state by up to 0.14 eV (2% of an ionisation energy), and which states had it isn't recorded. The shift can also miss much of a degenerate level's lowering, which matters most in small radicals of heavy metals. Adiabatic values and thresholds are for 0 K, with the same unscaled zero-point energies. Vertical ones have none. An affinity is positive where the anion lies below the neutral.", "neutrals_whose_search_was_refined_in_PBE0-D3(BJ)_in_dft": ["CO", "CNMe"]}, "checks_against_measurements": ["On 24 measured vertical ionisation energies of transition metals' compounds (d⁰ and d¹⁰ halides and oxides, metallocenes and two carbonyls), ωB97M-V is off by a mean of 0.22 eV (2.3%), which passes the limit of 5% that was set beforehand, as do its trends. It had no case like this one, so this counts as unchecked.", "On 23 measured adiabatic ionisation energies of transition metals' compounds (small oxides, carbonyls, Cp compounds and three monofluorides), ωB97M-V is off by a mean of 0.22 eV (2.9%), which passes the limit of 5% that was set beforehand, as do its trends. It had no case like this one, so this counts as unchecked.", "On 36 measured adiabatic electron affinities of transition metals' compounds (mostly oxides and carbonyls, with only two halides), ωB97M-V is off by a mean of 0.20 eV (9.8%), which passes the limit of 12% that was set beforehand, as do its trends. It had no case like this one, so this counts as unchecked.", "On 14 measured vertical detachment energies (two thirds of them of metal halides' closed-shell anions), ωB97M-V is off by a mean of 0.13 eV (2.7%), but that is too few to judge. It gave no value for 1 more. Its mean signed error is -2.0%, and its largest is 0.22 eV. Its differences between related molecules are 17% off, and 5 of the 5 that are clearly not zero have the right sign. The other methods' mean errors are PBE0-D3(BJ) 11.1% on 14, r²SCAN-D4 15.0% on 14, B2GP-PLYP-D3(BJ) 5.4% on 14, CCSD(T) 1.2% on 14.", "On 16 measured thresholds of dissociative ionisation (of halomethanes, three hydrides and three carbonyls), ωB97M-V is off by a mean of 0.25 eV (2.1%), which passes the limit of 3% that was set beforehand, as do its trends. It had no case like this one, so this counts as unchecked.", "Vertical affinities and the other thresholds have no check of their own."], "check_of_the_search": "120 of these molecules, of up to 25 atoms, were drawn at random and calculated again from other starts, with twice the search. Of 63 main-group ones, 59 kept their ionisation energies and adiabatic affinity within 0.05 eV (about 0.5% of an ionisation energy), and in 1 a value changed by over 0.2 eV or only one search found the ion. Of 57 with a transition metal, 54 kept their ionisation energies and adiabatic affinity within 0.05 eV (about 0.5% of an ionisation energy), and in none a value changed by over 0.2 eV or only one search found the ion.", "check_in_a_second_code": "Psi4 1.11 repeated ωB97M-V's single points for 56 small molecules drawn at random, from its own first guess and with no search for the electronic state. Of 99 adiabatic ionisation energies and affinities, 88 agree within 0.02 eV (about 0.2% of an ionisation energy, or 1% of an affinity), and 9 differ by over 0.1 eV. In 8 of those Psi4's total energies are the higher, as they would be if it stopped in a higher state. The median difference is 0.3 meV. ", "doubts": ["Some of these results are doubtful; see the notes after them."], "ionisation": {"vertical_ionisation_energy": {"eV": {"ωB97M-V": 6.53, "PBE0-D3(BJ)": 6.64, "r²SCAN-D4": 6.74, "B2GP-PLYP-D3(BJ)": 7.0, "CCSD(T)": 6.85}, "agreement": "They agree on its sign, and span 0.47 eV (7% of ωB97M-V's).", "of_which_eV": {"spin–orbit": -0.01}}, "adiabatic_ionisation_energy": {"eV": {"ωB97M-V": 6.08, "PBE0-D3(BJ)": 6.34, "r²SCAN-D4": 6.55, "B2GP-PLYP-D3(BJ)": 6.76, "CCSD(T)": 6.57}, "agreement": "They agree on its sign, and span 0.68 eV (11% of ωB97M-V's).", "of_which_eV": {"zero-point": 0.02, "spin–orbit": -0.01}}, "the_ion's_relaxation_from_the_neutral's_structure_in_ωB97M-V_eV": -0.46, "the_orbital_that_is_emptied_in_ωB97M-V": {"percent_on": {"Ru 4d": 79, "Ru 5s": 16}, "rms_radius_Å": 1.3, "without_that_electron_it_is_a": "doublet"}}, "attachment": {"vertical_electron_affinity": {"eV": {"ωB97M-V": 0.35, "PBE0-D3(BJ)": 0.53, "r²SCAN-D4": 0.65, "B2GP-PLYP-D3(BJ)": 0.58, "CCSD(T)": 0.58}, "agreement": "They agree on its sign, and span 0.30 eV (86% of ωB97M-V's).", "of_which_eV": {"spin–orbit": 0.03}}, "adiabatic_electron_affinity": {"eV": {"ωB97M-V": 0.77, "PBE0-D3(BJ)": 0.93, "r²SCAN-D4": 1.12, "B2GP-PLYP-D3(BJ)": 1.15, "CCSD(T)": 1.04}, "agreement": "They agree on its sign, and span 0.38 eV (49% of ωB97M-V's).", "of_which_eV": {"zero-point": 0.04, "spin–orbit": 0.01}}, "anion's_vertical_detachment_energy": {"eV": {"ωB97M-V": 1.37, "PBE0-D3(BJ)": 1.55, "r²SCAN-D4": 1.65, "B2GP-PLYP-D3(BJ)": 1.93, "CCSD(T)": 1.93}, "agreement": "They agree on its sign, and span 0.56 eV (41% of ωB97M-V's)."}, "the_ion's_relaxation_from_the_neutral's_structure_in_ωB97M-V_eV": -0.39, "the_extra_electron's_orbital_in_the_relaxed_anion_in_ωB97M-V": {"percent_on": {"Ru 4d": 49, "C 2p": 23, "C 2s": 8, "beyond the free atoms' filled and partly filled shells": 8}, "rms_radius_Å": 1.9, "note": "One of the two states is a broken-symmetry singlet, which can make this orbital too local.", "without_that_electron_it_is_a": "singlet"}}, "breaking": {"a_threshold_is": "The least energy that an electron has to bring, for two parts at rest in their lowest forms. An ion can appear later than that, since no barrier or rate of breaking is calculated, and attachment happens only at the molecule's resonances, which aren't calculated either. A negative threshold means that the step gives out energy. To break a bond into neutrals or an ion pair, an electron usually has to excite the molecule first, which can take several eV more than the energy given. Only the breaks that are listed were calculated, and another, such as one within a ligand or the loss of H2 or HX, may need less.", "breaks": [{"parts": [{"species": "Ru(CNMe)", "name": "(methyl isocyanide)ruthenium", "spins": {"Ru(CNMe)": "triplet", "Ru(CNMe)⁺": "quartet", "Ru(CNMe)⁻": "doublet"}, "in_ωB97M-V_eV": {"adiabatic ionisation energy": 6.1, "adiabatic electron affinity": 0.65}}, {"species": "CO", "name": "carbon monoxide", "spins": {"CO": "singlet", "CO⁺": "doublet"}, "in_ωB97M-V_eV": {"adiabatic ionisation energy": 14.21}, "notes": ["No form of CO⁻ was found that holds its electron and lies less than 1 eV above CO, in ωB97X-D3(BJ) and without zero-point energy."]}], "thresholds": [{"bond dissociation energy at 0 K": "Ru(CO)(CNMe) → Ru(CNMe) + CO", "eV": {"ωB97M-V": 1.67, "PBE0-D3(BJ)": 2.03, "r²SCAN-D4": 2.3, "B2GP-PLYP-D3(BJ)": 2.34, "CCSD(T)": 2.14}, "agreement": "They agree on its sign, and span 0.67 eV (40% of ωB97M-V's).", "of_which_eV": {"zero-point": -0.12, "spin–orbit": -0.04}}, {"dissociative ionisation": "e⁻ + Ru(CO)(CNMe) → Ru(CNMe)⁺ + CO + 2 e⁻", "eV": {"ωB97M-V": 7.77, "PBE0-D3(BJ)": 8.33, "r²SCAN-D4": 8.82, "B2GP-PLYP-D3(BJ)": 8.71, "CCSD(T)": 8.38}, "agreement": "They agree on its sign, and span 1.05 eV (14% of ωB97M-V's).", "of_which_eV": {"zero-point": -0.09, "spin–orbit": -0.03}, "dissociation_energy_of_Ru(CO)(CNMe)⁺_into_these_in_ωB97M-V_eV": 1.68}, {"dissociative ionisation": "e⁻ + Ru(CO)(CNMe) → Ru(CNMe) + CO⁺ + 2 e⁻", "eV": {"ωB97M-V": 15.89, "PBE0-D3(BJ)": 16.01, "r²SCAN-D4": 16.13, "B2GP-PLYP-D3(BJ)": 16.37, "CCSD(T)": 16.14}, "agreement": "They agree on its sign, and span 0.48 eV (3% of ωB97M-V's).", "of_which_eV": {"zero-point": -0.12, "spin–orbit": -0.04}, "dissociation_energy_of_Ru(CO)(CNMe)⁺_into_these_in_ωB97M-V_eV": 9.8}, {"dissociative attachment": "e⁻ + Ru(CO)(CNMe) → Ru(CNMe)⁻ + CO", "eV": {"ωB97M-V": 1.02, "PBE0-D3(BJ)": 1.26, "r²SCAN-D4": 1.29, "B2GP-PLYP-D3(BJ)": 1.65, "CCSD(T)": 0.98}, "agreement": "They agree on its sign, and span 0.67 eV (66% of ωB97M-V's).", "of_which_eV": {"zero-point": -0.13, "spin–orbit": -0.05}, "dissociation_energy_of_Ru(CO)(CNMe)⁻_into_these_in_ωB97M-V_eV": 1.79}, {"ion pair": "e⁻ + Ru(CO)(CNMe) → Ru(CNMe)⁻ + CO⁺ + e⁻", "eV": {"ωB97M-V": 15.23, "PBE0-D3(BJ)": 15.24, "r²SCAN-D4": 15.13, "B2GP-PLYP-D3(BJ)": 15.67, "CCSD(T)": 14.97}, "agreement": "They agree on its sign, and span 0.70 eV (5% of ωB97M-V's).", "of_which_eV": {"zero-point": -0.12, "spin–orbit": -0.05}}]}, {"parts": [{"species": "Ru(CO)", "name": "carbonylruthenium", "spins": {"Ru(CO)": "triplet", "Ru(CO)⁺": "quartet", "Ru(CO)⁻": "doublet"}, "in_ωB97M-V_eV": {"adiabatic ionisation energy": 7.4, "adiabatic electron affinity": 0.92}}, {"species": "CNMe", "name": "methyl isocyanide", "spins": {"CNMe": "singlet", "CNMe⁺": "doublet", "CNMe⁻": "doublet"}, "in_ωB97M-V_eV": {"adiabatic ionisation energy": 11.43, "adiabatic electron affinity, to CNMe⁻ (as loosely held pieces)": -0.23}, "notes": ["CNMe⁻ has 1 stretched or broken N–C bond (3.40 Å). Without the long bond, its pieces are CN (Hirshfeld charge -0.92) and CH3 (Hirshfeld charge -0.08).", "In the search's def2-SVP, the lowest form with the neutral's bonds is a doublet 0.9 eV higher, which may not be a minimum."]}], "thresholds": [{"bond dissociation energy at 0 K": "Ru(CO)(CNMe) → Ru(CO) + CNMe", "eV": {"ωB97M-V": 1.5, "PBE0-D3(BJ)": 1.85, "r²SCAN-D4": 2.06, "B2GP-PLYP-D3(BJ)": 2.17, "CCSD(T)": 1.98}, "agreement": "They agree on its sign, and span 0.67 eV (45% of ωB97M-V's).", "of_which_eV": {"zero-point": -0.08, "spin–orbit": -0.04}}, {"dissociative ionisation": "e⁻ + Ru(CO)(CNMe) → Ru(CO)⁺ + CNMe + 2 e⁻", "eV": {"ωB97M-V": 8.9, "PBE0-D3(BJ)": 9.43, "r²SCAN-D4": 9.86, "B2GP-PLYP-D3(BJ)": 9.85, "CCSD(T)": 9.51}, "agreement": "They agree on its sign, and span 0.96 eV (11% of ωB97M-V's).", "of_which_eV": {"zero-point": -0.08, "spin–orbit": -0.02}, "dissociation_energy_of_Ru(CO)(CNMe)⁺_into_these_in_ωB97M-V_eV": 2.82}, {"dissociative ionisation": "e⁻ + Ru(CO)(CNMe) → Ru(CO) + CNMe⁺ + 2 e⁻", "eV": {"ωB97M-V": 12.94, "PBE0-D3(BJ)": 13.03, "r²SCAN-D4": 13.13, "B2GP-PLYP-D3(BJ)": 13.43, "CCSD(T)": 13.24}, "agreement": "They agree on its sign, and span 0.49 eV (4% of ωB97M-V's).", "of_which_eV": {"zero-point": -0.07, "spin–orbit": -0.04}, "dissociation_energy_of_Ru(CO)(CNMe)⁺_into_these_in_ωB97M-V_eV": 6.85}, {"dissociative attachment": "e⁻ + Ru(CO)(CNMe) → Ru(CO)⁻ + CNMe", "eV": {"ωB97M-V": 0.59, "PBE0-D3(BJ)": 0.82, "r²SCAN-D4": 0.86, "B2GP-PLYP-D3(BJ)": 1.09, "CCSD(T)": 0.65}, "agreement": "They agree on its sign, and span 0.50 eV (85% of ωB97M-V's).", "of_which_eV": {"zero-point": -0.08, "spin–orbit": -0.04}, "dissociation_energy_of_Ru(CO)(CNMe)⁻_into_these_in_ωB97M-V_eV": 1.36}, {"dissociative attachment": "e⁻ + Ru(CO)(CNMe) → Ru(CO) + CNMe⁻ (as loosely held pieces)", "eV": {"ωB97M-V": 1.74, "PBE0-D3(BJ)": 2.16, "r²SCAN-D4": 2.16, "B2GP-PLYP-D3(BJ)": 2.34, "CCSD(T)": 2.14}, "agreement": "They agree on its sign, and span 0.60 eV (34% of ωB97M-V's).", "of_which_eV": {"zero-point": -0.33, "spin–orbit": -0.04}, "dissociation_energy_of_Ru(CO)(CNMe)⁻_into_these_in_ωB97M-V_eV": 2.51}, {"ion pair": "e⁻ + Ru(CO)(CNMe) → Ru(CO)⁺ + CNMe⁻ (as loosely held pieces) + e⁻", "eV": {"ωB97M-V": 9.13, "PBE0-D3(BJ)": 9.75, "r²SCAN-D4": 9.95, "B2GP-PLYP-D3(BJ)": 10.02, "CCSD(T)": 9.67}, "agreement": "They agree on its sign, and span 0.89 eV (10% of ωB97M-V's).", "of_which_eV": {"zero-point": -0.33, "spin–orbit": -0.02}}]}], "notes": ["In ωB97M-V the lowest dissociative ionisation here is e⁻ + Ru(CO)(CNMe) → Ru(CNMe)⁺ + CO + 2 e⁻, at 7.77 eV. It's the lowest in the other methods too.", "In ωB97M-V the lowest dissociative attachment here is e⁻ + Ru(CO)(CNMe) → Ru(CO)⁻ + CNMe, at 0.59 eV. It's the lowest in the other methods too."]}, "structures": [{"species": "Ru(CO)(CNMe)", "spin": "singlet", "spins_relaxed": ["singlet", "triplet"], "electronic_energies_of_other_low_spins_over_this_one_eV": {"triplet": {"ωB97M-V": -0.08, "PBE0-D3(BJ)": 0.02, "r²SCAN-D4": 0.15, "B2GP-PLYP-D3(BJ)": 0.36}}, "starts_relaxed": {"by the learned potential": 38, "by DFT": 2}, "in_ωB97X-D3(BJ)": {"parts": [{"part": "Ru", "count": 1, "Hirshfeld_charge_e": 0.2}, {"part": "CO", "count": 1, "distances_Å": {"Ru–C": 1.781}, "Hirshfeld_charge_e": -0.18}, {"part": "CNMe", "count": 1, "distances_Å": {"Ru–C": 1.816}, "Hirshfeld_charge_e": -0.02}], "angles_degrees": {"C–Ru–C": [87]}, "zero_point_energy_eV": 1.525, "atoms_Å": "Ru 0.000 0.000 0.000; C 0.155 1.389 1.103; O 0.287 2.287 1.818; C 1.811 0.035 -0.127; N 2.995 0.001 -0.170; C 4.193 0.500 -0.775; H 3.960 1.168 -1.608; H 4.794 -0.335 -1.137; H 4.774 1.044 -0.029"}}, {"species": "Ru(CO)(CNMe)⁺", "spin": "doublet", "⟨S²⟩_in_ωB97M-V": 0.75, "spins_relaxed": ["doublet", "quartet"], "electronic_energies_of_other_low_spins_over_this_one_eV": {"quartet": {"ωB97M-V": 0.22, "PBE0-D3(BJ)": 0.26, "r²SCAN-D4": 0.4, "B2GP-PLYP-D3(BJ)": 0.27}}, "starts_relaxed": {"by the learned potential": 52, "by DFT": 4}, "in_ωB97X-D3(BJ)": {"parts": [{"part": "Ru", "count": 1, "Hirshfeld_charge_e": 0.63, "Hirshfeld_spin": 0.99}, {"part": "CO", "count": 1, "distances_Å": {"Ru–C": 1.843}, "Hirshfeld_charge_e": 0.07, "Hirshfeld_spin": 0.0}, {"part": "CNMe", "count": 1, "distances_Å": {"Ru–C": 1.915}, "Hirshfeld_charge_e": 0.3, "Hirshfeld_spin": 0.01}], "angles_degrees": {"C–Ru–C": [88]}, "zero_point_energy_eV": 1.543, "atoms_Å": "Ru 0.000 0.000 0.000; C 0.357 0.998 1.508; O 0.606 1.611 2.427; C 1.880 0.017 -0.359; N 3.011 0.027 -0.575; C 4.419 0.038 -0.846; H 4.572 0.300 -1.892; H 4.823 -0.953 -0.640; H 4.890 0.778 -0.200"}}, {"species": "Ru(CO)(CNMe)⁻", "spin": "doublet", "⟨S²⟩_in_ωB97M-V": 0.76, "spins_relaxed": ["doublet", "quartet"], "starts_relaxed": {"by the learned potential": 28, "by DFT": 3}, "in_ωB97X-D3(BJ)": {"parts": [{"part": "Ru", "count": 1, "Hirshfeld_charge_e": -0.15, "Hirshfeld_spin": 0.62}, {"part": "CO", "count": 1, "distances_Å": {"Ru–C": 1.789}, "Hirshfeld_charge_e": -0.42, "Hirshfeld_spin": 0.17}, {"part": "CNMe", "count": 1, "distances_Å": {"Ru–C": 1.804}, "Hirshfeld_charge_e": -0.43, "Hirshfeld_spin": 0.21}], "angles_degrees": {"C–Ru–C": [98]}, "zero_point_energy_eV": 1.481, "atoms_Å": "Ru 0.000 0.000 0.000; C 0.179 1.561 0.857; O 0.516 2.512 1.461; C 1.743 -0.462 -0.031; N 2.978 -0.471 -0.082; C 3.722 0.680 -0.568; H 3.063 1.524 -0.802; H 4.287 0.412 -1.469; H 4.446 0.999 0.190"}}], "notes_on_the_results": {"doubts": ["ωB97M-V is 0.62 eV from CCSD(T) for e⁻ + Ru(CO)(CNMe) → Ru(CNMe)⁺ + CO + 2 e⁻ (and over 0.35 eV for the adiabatic ionisation energy, the anion's vertical detachment energy and 5 more thresholds), so the main value is unsure.", "CCSD(T) is unsure, since its triples move it by 0.99 eV for e⁻ + Ru(CO)(CNMe) → Ru(CNMe)⁺ + CO + 2 e⁻ (and over 0.6 eV for 3 more thresholds).", "The methods disagree on the spin of Ru(CO)(CNMe): the triplet is lower in ωB97M-V, by up to 0.08 eV. The relaxed Ru(CO)(CNMe) is taken as the singlet in every method.", "In the reference determinant of CCSD(T), Ru(CNMe)⁻ is a mixture of spins (⟨S²⟩ is 1.13, against 0.75 for a pure doublet), which makes CCSD(T) and B2GP-PLYP-D3(BJ) less sure.", "In the reference determinant of CCSD(T), Ru(CO)⁻ is a mixture of spins (⟨S²⟩ is 1.14, against 0.75 for a pure doublet), which makes CCSD(T) and B2GP-PLYP-D3(BJ) less sure.", "In ωB97M-V, Ru(CO)(CNMe) at the anion's structure is a mixture of spins (⟨S²⟩ is 0.45, against 0.00 for a pure singlet), and no energy is corrected for that.", "The run of Ru(CO)(CNMe) at the anion's structure with spin–orbit coupling didn't converge in its own spin, so its values lack that shift."]}, "run_times": ["search over shapes, conformers and spins, with the learned potential OrbMol-v2, 3 runs (3 to 9 atoms): 12 to 68 s each on 4 vCPUs (AMD EPYC).", "ωB97X-D3(BJ) relaxations of a neutral species, with its vibrations, and its single points in four functionals and with spin–orbit coupling, and its ions at that structure, its Hartree–Fock orbitals and its dipole in small fields, in PySCF (9 atoms): 1,070 s on 8 vCPUs (AMD EPYC).", "CCSD(T) in a quadruple-zeta basis, in PySCF, 6 runs (9 atoms): 509 to 2,684 s each on 16 vCPUs (AMD EPYC, Intel Xeon).", "search over the ions' shapes, conformers and spins, with the learned potential OrbMol-v2, 4 runs (3 to 9 atoms): 18 to 50 s each on 4 vCPUs (AMD EPYC, Intel Xeon).", "ωB97X-D3(BJ) relaxations of a cation, with its vibrations, and its single points in four functionals and with spin–orbit coupling, in PySCF (9 atoms): 1,637 s on 8 vCPUs (AMD EPYC).", "ωB97X-D3(BJ) relaxations of an anion, with its vibrations, and its single points in four functionals and with spin–orbit coupling, in PySCF (9 atoms): 1,388 s on 8 vCPUs (AMD EPYC).", "ωB97X-D3(BJ) relaxations of a neutral species, with its vibrations, and its single points in four functionals and with spin–orbit coupling, and its ions at that structure, its Hartree–Fock orbitals and its dipole in small fields, in PySCF, 4 runs (2 to 7 atoms): 21 to 2,250 s each on 4 vCPUs (AMD EPYC).", "CCSD(T) in a quadruple-zeta basis, in PySCF, 9 runs (3 to 7 atoms): 122 to 865 s each on 8 vCPUs (AMD EPYC, Intel Xeon).", "ωB97X-D3(BJ) relaxations of a cation, with its vibrations, and its single points in four functionals and with spin–orbit coupling, in PySCF, 4 runs (2 to 7 atoms): 26 to 530 s each on 4 vCPUs (AMD EPYC, Intel Xeon).", "ωB97X-D3(BJ) relaxations of an anion, with its vibrations, and its single points in four functionals and with spin–orbit coupling, in PySCF, 3 runs (3 to 7 atoms): 338 to 1,279 s each on 4 vCPUs (AMD EPYC).", "CCSD(T) in a quadruple-zeta basis, in PySCF, 5 runs (2 to 6 atoms): 7 to 83 s each on 4 vCPUs (AMD EPYC, Intel Xeon).", "ωB97X-D3(BJ) relaxations of an anion, in PySCF (2 atoms): 14 s on 4 vCPUs (AMD EPYC).", "a repeat of two charges' ωB97M-V single points, for the orbital between them, in PySCF (9 atoms): 164 s on 8 vCPUs (Intel Xeon)."]}